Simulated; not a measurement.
{"formula": "LaIrAl4", "space_group": "Cmcm", "property": "relaxed structure and formation energy", "method": {"name": "r²SCAN", "program": "dft", "known_error": "On alloys and other crystals with few anions or none in our tests, it missed measured formation enthalpies by 0.05 eV per atom and volumes by 1.5% on average. Its competing phases and elements may have used any of our builds. Put on one zero, their energies agreed within 0.13 meV per atom in nine of ten, but about one magnetic run in fifty ended in another state."}, "notes": ["A learned potential took the relaxation's first steps, and DFT finished it. No distortion of lower symmetry was looked for, except any that an order of spins or orbitals brings, so the crystal may be unstable against one.", "The values with spin–orbit coupling rest on a further run, with no atom moved. All the others leave it out.", "The hull is built from a list of measured and predicted phases of these elements, in the same method. Most of those were relaxed by a learned potential and then loosely by DFT, which in a few left the potential's cell as it was.", "In our tests the cohesive energies of 22 transition metals missed by 0.4 eV per atom on average, and a compound carries its elements' errors in proportion.", "The states at the Fermi level are averaged over about 0.1 eV.", "A label such as Al1 counts that element's sites, in the structure's order.", "The formation energy is relative to double hcp La, fcc Ir and fcc Al."], "values": {"formation_energy_eV_per_atom": -0.728, "energy_above_hull_meV_per_atom": 69, "cohesive_energy_eV_per_atom": 4.97, "band_gap_eV": 0.0, "states_at_fermi_level_per_eV_per_atom": 0.33, "unenhanced_sommerfeld_coefficient_mJ_per_K2_per_mol_of_atoms": 0.78, "density_g_per_cm3": 6.23, "volume_Å3_per_atom": 19.51, "magnetic_order": "none", "formation_energy_with_spin_orbit_eV_per_atom": -0.724, "band_gap_with_spin_orbit_eV": 0.0, "states_at_fermi_level_with_spin_orbit_per_eV_per_atom": 0.34, "dimensions_of_bonding": 3, "is_polar": false, "nearest_neighbours_Å": {"Ir–Al": 2.41, "Al–Al": 2.64, "La–Al": 3.12}, "neighbours": {"La": "13 Al at 3.12 to 3.45 Å and 2 Ir at 3.38 Å", "Ir": "7 Al (1 at 2.41, 2 at 2.49 and 4 at 2.55 Å) and 2 La at 3.38 Å", "Al1": "6 Al (4 at 2.98 and 2 at 3.15 Å) and 4 La at 3.31 Å", "Al2": "1 Ir at 2.41 Å, 8 Al (4 at 2.98 and 4 at 3.13 Å) and 3 La (1 at 3.12 and 2 at 3.45 Å) [distorted cuboctahedron]", "Al3": "3 Ir (1 at 2.49 and 2 at 2.55 Å), 6 Al at 2.64 to 3.15 Å and 3 La (2 at 3.21 and 1 at 3.41 Å)"}, "lowest_mixture_of_other_formulas": [{"formula": "La2Ir3Al9", "space_group": "Cmcm", "share_of_atoms": 0.778, "formation_energy_eV_per_atom": -0.887, "structure_is_from": "the Materials Project"}, {"formula": "LaAl3", "space_group": "P6_3/mmc", "share_of_atoms": 0.222, "formation_energy_eV_per_atom": -0.481, "structure_is_from": "the Materials Project"}], "energy_above_that_mixture_meV_per_atom": 69}, "structure": {"cell": {"a": 4.24, "b": 16.305, "c": 6.772}, "sites": [["La", "4c", 0, 0.3842, 0.25], ["Ir", "4c", 0, 0.7231, 0.25], ["Al", "4a", 0, 0, 0], ["Al", "4c", 0, 0.5754, 0.25], ["Al", "8f", 0, 0.1916, 0.055]], "relaxed_in": "r²SCAN", "before_relaxation": {"source": "a calculated one from the Alexandria database", "space_group": "Cmcm", "cell": {"a": 4.271, "b": 16.249, "c": 6.778}, "sites": [["La", "4c", 0, 0.3832, 0.25], ["Ir", "4c", 0, 0.7232, 0.25], ["Al", "4a", 0, 0, 0], ["Al", "4c", 0, 0.5736, 0.25], ["Al", "8f", 0, 0.1892, 0.0545]]}}, "notes_on_the_results": {"notes": ["Another structure of this formula, one built by analogy with a form of LaCoAl₄, in space group Pmma, lies 24 meV per atom below the crystal. That structure has a formation energy of −0.752 eV per atom and 19.3 Å³ per atom, and is listed with 12 atoms in its primitive cell. On its own mesh of k-points, that structure's gap is zero in r²SCAN.", "No lower state came from starting with parallel spins."]}, "run_times": {"relaxation_and_ground_state": ["The learned potential PET-MAD, first guess at the structure, which DFT may not use (12 atoms): 11 s on 4 vCPUs (AMD EPYC).", "r²SCAN single point, 5 runs (12 atoms): from 12 s (160 k-points, light settings) to 25 s (360 k-points) on 4 vCPUs (Intel Xeon), summing to 96 s.", "r²SCAN relaxation, 2 runs (12 atoms): 9 s (162 k-points, 5 steps) and 19 s (360 k-points, 4 steps) on 16 vCPUs (Intel Xeon).", "r²SCAN single point with band energies (12 atoms, 200 k-points, bands at 186 k-points): 5 s on 16 vCPUs (AMD EPYC).", "r²SCAN single point with density of states (12 atoms, 135 k-points, 1,080-point k-mesh for the density of states): 10 s on 16 vCPUs (Intel Xeon).", "r²SCAN+SOC single point with density of states (12 atoms, 135 k-points, 1,080-point k-mesh for the density of states): 28 s on 16 vCPUs (Intel Xeon).", "Together these used 26 vCPU-minutes."]}}